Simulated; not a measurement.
{"formula": "Y2Ag3Cd3", "space_group": "R3m", "property": "plasma frequency and Fermi velocity", "method": {"name": "r²SCAN", "program": "The DFT code and BoltzTraP2 26.3.1", "known_error": "In our tests on 28 metals, its plasma frequencies missed the measured ones by 13% in the median and were mostly too high, most of all in the magnets Fe and FeSn, at 1.7 and 2.6 times the measured."}, "notes": ["BoltzTraP2 interpolated the bands from 826 irreducible k-points. The sums over the Fermi surface are at 300 K, without spin–orbit coupling. The plasma frequency is Drude's, unscreened. All electrons are taken to have one mean free path λ, which isn't calculated. Correlations that make electrons heavier are left out."], "structure": {"cell": {"a": 4.938, "c": 24.186}, "sites": [["Y", "3a", 0, 0, 0], ["Y", "3a", 0, 0, 0.4947], ["Ag", "3a", 0, 0, 0.1238], ["Ag", "3a", 0, 0, 0.3708], ["Ag", "3a", 0, 0, 0.8731], ["Cd", "3a", 0, 0, 0.2462], ["Cd", "3a", 0, 0, 0.6216], ["Cd", "3a", 0, 0, 0.7484]], "relaxed_in": "r²SCAN", "starting_structure": "a calculated one from the Alexandria database"}, "values": {"plasma_frequency_eV": 4.35, "rms_fermi_velocity_1e5_m_per_s": 5.44, "resistivity_times_mean_free_path_1e-16_ohm_m2": 15.8, "lowest_plasma_frequency_eV": 4.29, "highest_plasma_frequency_eV": 4.45, "resistivity_times_mean_free_path_along_best_axis_1e-16_ohm_m2": 15.5, "resistivity_times_mean_free_path_along_worst_axis_1e-16_ohm_m2": 15.9}, "ground_state": {"method": "r²SCAN", "program": "dft", "energy_above_hull_meV_per_atom": 2, "magnetic_order": "none"}, "notes_on_the_results": {"notes": ["The plasma frequency is 4.29 eV in the ab plane and 4.45 along c, with a root mean square of 4.35. On their own k-mesh, these sums have 0.52 states per eV and atom at the Fermi level.", "The resistivity times λ is 15.9 × 10⁻¹⁶ Ω m² in the ab plane and 15.5 along c, with a harmonic mean of 15.8."]}, "run_times": {"this_property": ["r²SCAN single point with band energies, 2 runs (8 atoms, 256 k-points): 31 s (bands at 58 k-points) and 48 s (bands at 132 k-points) on 4 vCPUs (Intel Xeon).", "r²SCAN single point with band energies, 5 runs (8 atoms, 256 k-points): from 30 s (bands at 320 k-points) to 42 s (bands at 826 k-points) on 16 vCPUs (Intel Xeon), summing to 3.0 min.", "BoltzTraP2, band interpolation and Boltzmann transport, 4 runs (8 atoms, 6 bands): from 5 s (58 irreducible k-points) to 7 s (826 irreducible k-points) on 4 vCPUs (AMD EPYC), summing to 23 s.", "Together these used 54 vCPU-minutes."]}}